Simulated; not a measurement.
{"formula": "SrAu2SnS4", "space_group": "I222", "property": "band gap under pressure", "method": {"name": "r²SCAN+rVV10, from cells of slightly less and more volume with the shape and atoms relaxed, at 0 K", "program": "dft", "known_error": "In our tests of r²SCAN on nine mostly stiff crystals without moments, the gap's dE/d ln V was on average 1.0 eV from the measured one and its dE/dP 7 meV per GPa, though a soft crystal's error per GPa can be many times that."}, "notes": ["Its molecules, chains or layers are only weakly bound to one another, so the modulus, and any slope per GPa, is rough.", "The slopes leave out spin–orbit coupling, which can change them."], "caution": "The crystal's structure or ground state is in some doubt; see the notes after the results.", "structure": {"cell": {"a": 6.514, "b": 7.61, "c": 8.038}, "sites": [["Sr", "2a", 0, 0, 0], ["Au", "4h", 0.5, 0.3048, 0], ["Sn", "2d", 0, 0.5, 0], ["S", "8k", 0.212, 0.3086, 0.83]], "relaxed_in": "r²SCAN+rVV10", "starting_structure": "a calculated one, made by putting other elements into a structure from the Materials Project or the Crystallography Open Database and relaxing it with the learned potential PET-OMat"}, "values": {"gap_slope_with_pressure_meV_per_GPa": -182, "gap_slope_with_log_volume_eV": 5.73, "least_direct_gap_slope_with_log_volume_eV": 5.1, "hydrostatic_bulk_modulus_GPa": 31.5}, "ground_state": {"method": "r²SCAN+rVV10", "program": "dft", "energy_above_hull_meV_per_atom": 57, "band_gap_eV": 1.05, "band_gap_with_spin_orbit_eV": 0.99, "magnetic_order": "none"}, "notes_on_the_results": {"notes": ["With 2% less and more volume (steps of 0.02 in ln V), and the shape and atoms relaxed, the pressure changes by +0.67 and −0.59 GPa, which is a bulk modulus of 31.5 GPa. Each 1% of volume changes a by 0.08%, b by 0.29% and c by 0.63%.", "The r²SCAN+rVV10 gap changes by −119 meV when squeezed and by +110 meV when stretched, so dE/d ln V is 5.73 eV and dE/dP is −181.8 meV per GPa.", "The least direct gap changes by −105 meV when squeezed and by +99 meV when stretched, so its dE/d ln V is 5.10 eV and its dE/dP is −161.8 meV per GPa.", "The remaining notes are on the crystal's structure and ground state.", "At its size, the gap in r²SCAN+rVV10 is typically 20 to 40% too narrow, by our tests, and can be under half the real one."]}, "run_times": {"this_property": ["r²SCAN+rVV10 relaxation in a fixed cell, 8 runs (8 atoms, 192 k-points): from 8 s (1 step) to 17 s (4 steps) on 16 vCPUs (AMD EPYC), summing to 1.7 min.", "r²SCAN+rVV10 single point with band energies, 3 runs (8 atoms, bands at 37 k-points): from 16 s (45 k-points) to 19 s (5×5×5 k-mesh) on 4 vCPUs (AMD EPYC), summing to 51 s.", "Together these used 31 vCPU-minutes."]}}